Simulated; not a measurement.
{"formula": "C4H8ClNO2S", "space_group": "P2_1/c", "property": "Bader charges", "method": {"name": "r²SCAN+rVV10, with Bader's analysis of the density", "program": "our DFT code", "known_error": "In our tests on over 100 crystals, our DFT code's and VASP's mean charges of an element differed by 0.01 e in the median, and by about 0.3 e at most, in perchlorates, where our DFT code's match a calculation with all the electrons."}, "notes": ["Sites are numbered by element in the order of the structure's list, and are given only where an element's atoms differ by 0.05 e or more.", "A Bader charge is not an oxidation state: in a salt it's usually smaller, and in an alloy it also counts how the atoms share the space.", "Our own script averages the atoms' charges, and gives any maximum of the density on a bond between two like atoms of a non-metal or metalloid to those atoms.", "The remaining notes are on the crystal's structure and ground state.", "In a crystal of molecules, the gap in r²SCAN+rVV10 was typically 35 to 45% narrower than by G₀W₀ in our tests."], "structure": {"cell": {"a": 5.912, "b": 7.968, "c": 14.754, "beta": 90.89}, "sites": [["C", "4e", 0.0296, 0.2185, 0.4857], ["C", "4e", 0.107, 0.6694, 0.4648], ["C", "4e", 0.1313, 0.5337, 0.3151], ["C", "4e", 0.2149, 0.1718, 0.5354], ["H", "4e", 0.0105, 0.6743, 0.0817], ["H", "4e", 0.0155, 0.5142, 0.258], ["H", "4e", 0.179, 0.0868, 0.8447], ["H", "4e", 0.2831, 0.5988, 0.2932], ["H", "4e", 0.3479, 0.0878, 0.5153], ["H", "4e", 0.3436, 0.6354, 0.5529], ["H", "4e", 0.3828, 0.6424, 0.7028], ["H", "4e", 0.4672, 0.6919, 0.1544], ["O", "4e", 0.2981, 0.5997, 0.4881], ["O", "4e", 0.3772, 0.7054, 0.6456], ["N", "4e", 0.0176, 0.634, 0.3831], ["S", "4e", 0.2268, 0.2388, 0.1395], ["Cl", "4e", 0.3628, 0.5372, 0.834]], "relaxed_in": "r²SCAN+rVV10", "starting_structure": "a measured one from the Crystallography Open Database"}, "values": {"mean_charges_e": {"C": 0.34, "H": 0.31, "O": -1.25, "N": -1.36, "S": 0.77, "Cl": -0.74}, "charges_of_unlike_sites_e": {"C1": 0.06, "C2": 1.27, "C3": 0.3, "C4": -0.25, "H1": 0.14, "H2": 0.1, "H3": 0.07, "H4": 0.08, "H5": 0.15, "H6": 0.68, "H7": 0.62, "H8": 0.62}, "mean_basin_volumes_Å3": {"C": 9.5, "H": 4.4, "O": 17.5, "N": 10.8, "S": 22.1, "Cl": 32.0}}, "ground_state": {"method": "r²SCAN+rVV10", "program": "our DFT code", "energy_above_hull_meV_per_atom": 199, "magnetic_order": "none"}, "run_times": {"this_property": ["Our DFT code, r²SCAN+rVV10 single point with Bader charges (68 atoms, 60 k-points): 39 s on 16 vCPUs (Intel Xeon)."]}}